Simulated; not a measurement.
{"formula": "Cs2AmO2F4", "space_group": "C2/m", "property": "orbital make-up of the electronic states", "method": {"name": "r²SCAN, with Löwdin's projections of the states", "program": "our DFT code", "known_error": "In our tests on 61 crystals, our DFT code and VASP agreed within 0.05 eV on a centre and 1 point on a share nine times in ten, but another choice of orbitals often changes a share by 10 to 60% of itself, and typically moves a centre by 0.1 eV, or by 0.3 for an early metal's d and 0.7 for a metal's p."}, "notes": ["Our DFT code projects the states on free atoms' orbitals, made orthogonal by Löwdin's method, and our own script averages over energy, so counts and shares are approximate.", "A shell's centre is the mean energy of the middle 80% of its filled states, over all its element's atoms, and its marks are the means around their 10% and 90% points. Its count includes its share of the bonds, so a formally empty shell has one too.", "What a shell has below the lowest energy that is counted, as in the 2s bands of N, O and F, is left out, so its count can be short.", "Energies are from the valence-band top, and states are counted down to −12 eV, or −17 for Cs 5p. A shell may have gaps between its marks, so its centre is a mean and needn't be a level. Weight in a distant band can pull a mark far out, and the centre too.", "In reality the 5f states of Am are much changed by spin–orbit coupling and by correlation, which are left out, so their figures are only a rough guide.", "The shares of the highest filled and the lowest empty state are means over any states that are degenerate with them. Those within 0.3 eV can differ, since a flatter band nearby can outweigh that state.", "The rest of the states lies in shells that aren't named, such as most elements' outer s, or in no orbital, as between the atoms. Most metals' empty p shells aren't projected on, so their neighbours' counts and shares take in part of that weight.", "The empty d shell of Cs isn't projected on, so the other atoms' shares take in part of that weight.", "The d shell of Am is wide enough to take in part of the neighbours' states, so its weight in the filled states can be too high.", "These states are calculated without spin–orbit coupling, which would split Cs 5p.", "The remaining notes are on the crystal's structure and ground state.", "Nearly all the compounds of Am from which the hull is built are copies of like elements' compounds, so a missing competing phase is likelier than usual.", "A partly filled 5f shell has several states in r²SCAN, and a calculation can end in one that is up to 0.1 eV per atom above the lowest, with another gap and another ranking of the magnetic orders. In our tests against measurement, r²SCAN bound trivalent americium too weakly, by about 0.8 eV for each Am atom, and tetravalent by 0.4. So it can make americium divalent where it really isn't.", "r²SCAN puts the filled 5f levels of americium too high and the empty ones too low, so the real gap may be much wider than r²SCAN's, as it was by 1.5 to 2 eV in our tests of three dioxides.", "With spin–orbit coupling a gap in r²SCAN is usually too narrow, so it needn't be nearer the real one than the gap without.", "r²SCAN can choose the wrong magnetic order, or give one to a crystal that really has none."], "caution": "The crystal's structure or ground state is in some doubt; see the notes after the results.", "structure": {"cell": {"a": 10.924, "b": 6.766, "c": 4.903, "beta": 90.5}, "sites": [["Cs", "4i", 0.3423, 0, 0.7034], ["Am", "2a", 0, 0, 0], ["O", "4i", 0.1214, 0, 0.2369], ["F", "8j", 0.0912, 0.2465, 0.7884]], "relaxed_in": "r²SCAN", "starting_structure": "a guess, made by putting other elements into another crystal's structure, with its cell estimated from like compounds, by learned potentials and a fit to DFT's volumes"}, "values": {"filled_shells": {"Cs 5p": {"electrons_per_atom": 5.9, "centre_eV": -5.62, "lower_mark_eV": -5.9, "upper_mark_eV": -4.4}, "Am 6d": {"electrons_per_atom": 1.4, "centre_eV": -3.44, "lower_mark_eV": -5.3, "upper_mark_eV": -2.5}, "Am 5f": {"electrons_per_atom": 5.8, "centre_eV": -1.53, "lower_mark_eV": -3.1, "upper_mark_eV": -0.1}, "O 2p": {"electrons_per_atom": 4.2, "centre_eV": -2.85, "lower_mark_eV": -3.6, "upper_mark_eV": -1.4}, "F 2p": {"electrons_per_atom": 5.6, "centre_eV": -2.07, "lower_mark_eV": -3.3, "upper_mark_eV": -1.3}}, "shares_within_0.3_eV_of_the_valence_band_top_percent": {"Am 5f": 71, "F 2p": 26, "O 2p": 1, "the rest": 2}, "shares_within_0.3_eV_of_the_conduction_band_bottom_percent": {"Am 5f": 78, "O 2p": 12, "F 2p": 8, "the rest": 2}, "shares_of_the_highest_filled_state_percent": {"Am 5f": 62, "F 2p": 32, "O 2p": 3, "the rest": 3}, "shares_of_the_lowest_empty_state_percent": {"Am 5f": 77, "O 2p": 12, "F 2p": 8, "the rest": 2}, "other_spins_edge_below_the_valence_band_top_eV": 0.58, "other_spins_edge_above_the_conduction_band_bottom_eV": 0.91, "top_and_bottom_have_opposite_spins": false}, "ground_state": {"method": "r²SCAN", "program": "our DFT code", "energy_above_hull_meV_per_atom": 0, "magnetic_order": "ferromagnetic", "kind_of_order_is_decided_in_this_method": false}, "notes_on_the_results": {"notes": ["The highest energy at which Cs 5p holds most of the states is −5.29 eV, and the next band begins 1.45 eV above that.", "The remaining notes are on the crystal's structure and ground state.", "The ground state's moments on americium are the spins alone, without the orbital moments that spin–orbit coupling brings. The real moments on americium, and their order, may be quite different, or they may vanish.", "The magnetic order is undecided, since the lowest states are too close to rank with confidence."]}, "run_times": {"this_property": ["Our DFT code, r²SCAN single point with density of states (9 atoms, 5×5×5 k-mesh, 1,200-point k-mesh for the density of states, spin-polarised): 57 s on 16 vCPUs (Intel Xeon)."]}}